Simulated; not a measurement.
{"material": "bilayer CaHBr", "family": "bilayers of layered halides, oxides and other crystals", "design": {"layer": "CaHBr"}, "joint": "bilayer CaHBr", "method": "Two layers in vacuum, at 0 K, with their atoms and lattice relaxed in r²SCAN+rVV10 (PAW, 500 eV, and 700 eV for the lattice). They are also pressed up to 1.2 Å closer and relaxed again, and the lower minimum is kept. Stiffnesses are those between the layers' centres of mass, with each plane of atoms free to move as a whole, and that for shear is the mean of two directions. The parted layers keep the joint's lattice. Where a crystal has two unlike gaps that alternate, only one is calculated. Band gaps are found on a k-mesh, where any spin–orbit shift is r²SCAN's, and any shift to HSE06 is interpolated from a mesh that may be coarser. Energies and forces have no spin–orbit coupling or dipole correction. No other stacking, magnetic order or charge-density wave is sought.", "check_against_measurements": {"summary": "The gap was compared with those of 43 bulk crystals (Crystallography Open Database), 36 of them with halogens outermost. On the 40 that gave a value it was 0.02 Å too wide on average, and 0.11 Å off in a change between two of them, against 1.0 Å for predicting none. Only three had gaps under 2 Å, which came out about 0.16 Å too narrow, and without them the error is 0.09 Å against 0.46. All but one had at most 8 atoms in a layer's cell, as only half of the list does. The comparison leaves out hydroxides, which are unchecked, and five layers with pnictogens outermost that had been compared earlier, one of which was 1.1 Å wider than its bulk crystal. The stiffnesses were compared with 13 crystals' each, nearly all from a bulk crystal's elastic constants or vibrations, which needn't be a bilayer's. A change in the shear stiffness was off by a factor of 2.3, against 2.7 for predicting none, and one in the normal stiffness by a factor of 2.6, which is no better than predicting none. Without that same pnictogen the factors are 1.5 and 1.9. The work of separation is unchecked.", "properties": {"gap between the layers": {"bar": "met", "least_change_taken_as_resolved": "0.35 Å"}}, "failed": {"normal stiffness": "an error in a change of 0.96 in the logarithm, against a bar of 0.25 and 0.88 for predicting no change"}}, "start": "The layers began as they lie in a measured crystal, of space group 129 (the Crystallography Open Database's entry 9009166; Wyckoff, Crystal Structures, volume 1, 1963). Their gap began at 2.69 Å. Once relaxed, they were pressed 1.0 Å closer and relaxed again, which led to the same energy, within 0.002 J/m².", "spins": "The calculation has no spin polarisation.", "k_mesh": [14, 14], "values": {"normal_stiffness_GPa_per_nm": 34.0, "breathing_mode_per_cm": 26.1, "breathing_mode_share_of_rigid_motion": 0.98, "shear_stiffness_GPa_per_nm": 31.4, "shear_modes_per_cm": [25.0, 25.0], "gap_between_outermost_nuclei_angstrom": 2.73, "nearest_atoms": "Br–Br", "nearest_distance_angstrom": 3.84, "work_of_separation_J_per_m2": 0.27, "rigid_pull_angstrom_and_J_per_m2": [[-0.364, 0.0397], [-0.184, 0.0088], [-0.004, 0.0], [0.176, 0.0061], [0.356, 0.0215], [0.536, 0.0421], [0.716, 0.0648], [0.896, 0.0878], [1.076, 0.1097]], "one_layer_as_it_lies_in_the_joint": {"method": "HSE06 plus r²SCAN's spin–orbit shift", "band_gap_eV": 5.42}, "bilayer": {"method": "HSE06 plus r²SCAN's spin–orbit shift", "band_gap_eV": 5.38}}, "structure_before_relaxing": {"lattice_angstrom": [[3.858, 0.0, 0.0], [0.0, 3.858, 0.0], [0.0, 0.0, 29.16]], "symbols": ["Ca", "H", "H", "Br", "Ca", "Br", "Ca", "H", "H", "Br", "Ca", "Br"], "positions_angstrom": [[1.929, 0.0, 11.732], [0.0, 0.0, 10.624], [1.929, 1.929, 10.624], [0.0, 1.929, 13.235], [0.0, 1.929, 9.517], [1.929, 0.0, 8.014], [1.929, 0.0, 19.643], [0.0, 0.0, 18.536], [1.929, 1.929, 18.536], [0.0, 1.929, 21.146], [0.0, 1.929, 17.428], [1.929, 0.0, 15.925]], "layer": [0, 0, 0, 0, 0, 0, 1, 1, 1, 1, 1, 1]}, "structure": {"lattice_angstrom": [[3.8115, 0.0, 0.0], [0.0, 3.8115, 0.0], [0.0, 0.0, 29.16]], "symbols": ["Ca", "H", "H", "Br", "Ca", "Br", "Ca", "H", "H", "Br", "Ca", "Br"], "positions_angstrom": [[1.906, 0.0, 11.895], [0.0, 0.0, 10.6], [1.906, 1.906, 10.6], [0.0, 1.906, 13.217], [0.0, 1.906, 9.307], [1.906, 0.0, 7.95], [1.906, 0.0, 19.857], [0.0, 0.0, 18.564], [1.906, 1.906, 18.564], [0.0, 1.906, 21.214], [0.0, 1.906, 17.269], [1.906, 0.0, 15.947]], "layer": [0, 0, 0, 0, 0, 0, 1, 1, 1, 1, 1, 1]}, "run_times": ["r²SCAN+rVV10 relaxation of the lattice in the DFT code, 2 runs (12 atoms): 123 to 241 s each on 16 vCPUs (Intel Xeon).", "r²SCAN+rVV10 relaxation (12 atoms): 14 s on 16 vCPUs (AMD EPYC).", "r²SCAN+rVV10 relaxation, 2 runs (6 atoms): 52 to 55 s each on 4 vCPUs (AMD EPYC).", "r²SCAN+rVV10 single points, 7 runs (12 atoms): 8 to 630 s each on 16 vCPUs (AMD EPYC, Intel Xeon).", "r²SCAN+rVV10 band edges, 4 runs (6 to 12 atoms): 4 to 7 s each on 16 vCPUs (AMD EPYC, Intel Xeon).", "r²SCAN spin–orbit band edges, 2 runs (6 to 12 atoms): 9 to 47 s each on 16 vCPUs (AMD EPYC, Intel Xeon).", "HSE06 band edges, 2 runs (6 to 12 atoms): 21 to 43 s each on 16 vCPUs (AMD EPYC)."]}